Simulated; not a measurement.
{"material": "amorphous Be₁O₀.₆₁N₀.₂₆ on InGaSb₂", "family": "amorphous insulators on silicon, germanium and other cubic channels", "design": {"channel": "InGaSb2", "host": "Be", "guest": null, "share": 0.3, "nitrogen": 0.3}, "what": "one periodic stack of amorphous Be₁O₀.₆₁N₀.₂₆ and InGaSb₂(001), with two interfaces", "formula": "Be129Ga24In24N36O87Sb40", "method": "A stack is periodic, with two abrupt interfaces on InGaSb₂(001), and has no native oxide, interlayer, hydrogen or fixed charge. Both of the channel's faces end in Ga and In. The insulator has just enough extra anions to take the electrons of the faces' cut bonds. The channel is an unstrained, ordered cell of eight atoms, and not a random alloy. The insulator was melted and quenched between the faces by the learned potential PET-MAD, with every mass set to 25 u, under restraints that keep the channel whole, its back bonds free of anions, the anions apart and the film unpolarised. Then r²SCAN relaxed it for up to about eight steps at one k-point, with the channel's inner planes held, and lined up the two sides by the potentials at their atoms. The insulator's edges are medians over 6 cells of the glass alone, which PET-MAD quenched and r²SCAN relaxed. They are from PBE0 with 1/ε∞ of exact exchange, in one snapshot of PET-MAD's zero-point and 300 K vibrations. The channel's edges are HSE06's at r²SCAN's lattice, with the valence edge raised as spin–orbit coupling raises r²SCAN's. The code is our DFT code, but for the channel's lattice and spin–orbit shift and the glass's ε∞, which are VASP's.", "check_against_measurements": {"summary": "This method failed its check, against internal photoemission from one group on 12 channels and photoemission from seven groups on silicon. Between channels, a change in the insulator's conduction edge over the channel's valence edge was 0.68 eV off (root mean square), where 0.5 was allowed and predicting no change gives 0.70. A change of insulator was 0.69 eV off for electrons, against 0.64, and 0.87 for holes, against 0.92. Without silica, both were about twice as far off as predicting no change. Against internal photoemission, the conduction edges of insulators other than silica lay 0.5 eV too low on silicon, on average, and 0.5 eV too high on germanium. Barriers for holes were 0.7 eV too high on average, and Al₂O₃'s and HfO₂'s on silicon 0.9 to 2.3 eV too high. Nine of the alloy channels weren't compared, SiGe among them. The channel's gap, which the barrier for electrons subtracts, is unchecked, as are the density, the permittivity and the bonds.", "properties": {}}, "caveats": ["The potential feels no long-range field, and it sets where the ions near the interface end up, and so the interface's dipole. Melting eight pairs again in r²SCAN moved their mean barriers by up to 0.7 eV, and the standard errors leave that out.", "A stack has a gap if r²SCAN gives it over 0.3 eV at its one k-point. The others are averaged in, and the mean is unsound if they are the majority.", "By our own rule, a cell is partly crystallised if its cations' strongest Bragg peak is over half a perfect crystal's. Glassy ones have 0.15 to 0.4 of it, and some lie between.", "The hybrid's gaps of these glasses can miss those of real films by about 2 eV either way. Silica's is 9.9 eV against a measured 8.9 (Afanas'ev and Stesmans, 2000)."], "caution": "Some of these results are doubtful; see the notes after them.", "this_stack": {"electron_barrier_ev": 3.744, "hole_barrier_ev": 2.721, "r2scan_gap_at_one_k_point_ev": 1.131}, "mean_of_all_stacks": {"electron_barrier_ev": 3.756, "hole_barrier_ev": 2.709, "percent_with_a_gap": 90.0}, "partly_crystallised": false, "strongest_bragg_peak_of_the_cations": 0.095, "mean_atom_of_the_channel_faces": {"bonds_to_insulator_anions": 1.875, "bonds_to_insulator_cations": 0.312, "bonds_along_the_face": 0.0, "share_with_under_four_bonds": 0.125}, "largest_force_left_ev_angstrom": 0.018, "quench_ps": 15.0, "structure_from_learned_potential": {"lattice_angstrom": [[12.697, 0.0, 0.0], [0.0, 12.697, 0.0], [0.0, 0.0, 31.799]], "sites_fractional": [["Ga", 0.9966, 0.9668, 0.4921], ["In", 0.2246, 0.2471, 0.5038], ["Ga", 0.9692, 0.5308, 0.4982], ["In", 0.2714, 0.7363, 0.4936], ["Ga", 0.4983, 0.0365, 0.4931], ["In", 0.7361, 0.2091, 0.4992], ["Ga", 0.5113, 0.5171, 0.4977], ["In", 0.7003, 0.7383, 0.4998], ["Sb", 0.0939, 0.3791, 0.4534], ["Sb", 0.3737, 0.1521, 0.4466], ["Sb", 0.1309, 0.863, 0.4456], ["Sb", 0.392, 0.6156, 0.4408], ["Sb", 0.6238, 0.3702, 0.4531], ["Sb", 0.8845, 0.1093, 0.4482], ["Sb", 0.6004, 0.8858, 0.4488], ["Sb", 0.8576, 0.641, 0.4467], ["Ga", 0.9983, 0.2493, 0.3996], ["In", 0.256, 0.0066, 0.3991], ["Ga", 0.9977, 0.7491, 0.3986], ["In", 0.2396, 0.4889, 0.4002], ["Ga", 0.5054, 0.2586, 0.3988], ["In", 0.7451, 0.9941, 0.3981], ["Ga", 0.5004, 0.7523, 0.3968], ["In", 0.7448, 0.4944, 0.3989], ["Sb", 0.1164, 0.125, 0.3494], ["Sb", 0.3836, 0.375, 0.3494], ["Sb", 0.1164, 0.625, 0.3494], ["Sb", 0.3836, 0.875, 0.3494], ["Sb", 0.6164, 0.125, 0.3494], ["Sb", 0.8836, 0.375, 0.3494], ["Sb", 0.6164, 0.625, 0.3494], ["Sb", 0.8836, 0.875, 0.3494], ["Ga", 0.0, 0.0, 0.2995], ["In", 0.25, 0.25, 0.2995], ["Ga", 0.0, 0.5, 0.2995], ["In", 0.25, 0.75, 0.2995], ["Ga", 0.5, 0.0, 0.2995], ["In", 0.75, 0.25, 0.2995], ["Ga", 0.5, 0.5, 0.2995], ["In", 0.75, 0.75, 0.2995], ["Sb", 0.1164, 0.375, 0.2496], ["Sb", 0.3836, 0.125, 0.2496], ["Sb", 0.1164, 0.875, 0.2496], ["Sb", 0.3836, 0.625, 0.2496], ["Sb", 0.6164, 0.375, 0.2496], ["Sb", 0.8836, 0.125, 0.2496], ["Sb", 0.6164, 0.875, 0.2496], ["Sb", 0.8836, 0.625, 0.2496], ["Ga", 0.0, 0.25, 0.1997], ["In", 0.25, 0.0, 0.1997], ["Ga", 0.0, 0.75, 0.1997], ["In", 0.25, 0.5, 0.1997], ["Ga", 0.5, 0.25, 0.1997], ["In", 0.75, 0.0, 0.1997], ["Ga", 0.5, 0.75, 0.1997], ["In", 0.75, 0.5, 0.1997], ["Sb", 0.1164, 0.125, 0.1497], ["Sb", 0.3836, 0.375, 0.1497], ["Sb", 0.1164, 0.625, 0.1497], ["Sb", 0.3836, 0.875, 0.1497], ["Sb", 0.6164, 0.125, 0.1497], ["Sb", 0.8836, 0.375, 0.1497], ["Sb", 0.6164, 0.625, 0.1497], ["Sb", 0.8836, 0.875, 0.1497], ["Ga", 0.9978, 0.0045, 0.1018], ["In", 0.2473, 0.2523, 0.0989], ["Ga", 0.0053, 0.4946, 0.1002], ["In", 0.2667, 0.7357, 0.0992], ["Ga", 0.5039, 0.9944, 0.0999], ["In", 0.7521, 0.2484, 0.0982], ["Ga", 0.5051, 0.4987, 0.098], ["In", 0.7523, 0.7465, 0.1006], ["Sb", 0.1216, 0.3836, 0.0473], ["Sb", 0.3795, 0.1149, 0.0531], ["Sb", 0.1317, 0.8811, 0.0588], ["Sb", 0.3962, 0.6176, 0.0424], ["Sb", 0.634, 0.3878, 0.0477], ["Sb", 0.8943, 0.1309, 0.048], ["Sb", 0.6263, 0.8689, 0.0474], ["Sb", 0.8835, 0.6158, 0.0508], ["Ga", 0.0155, 0.2586, 0.9936], ["In", 0.2027, 0.0419, 0.0049], ["Ga", 0.9873, 0.7765, 0.0204], ["In", 0.2791, 0.4695, 0.992], ["Ga", 0.4923, 0.2583, 0.0147], ["In", 0.8087, 0.9542, 0.0076], ["Ga", 0.545, 0.7185, 0.994], ["In", 0.7509, 0.5298, 0.9866], ["Be", 0.717, 0.3041, 0.7517], ["O", 0.8042, 0.272, 0.5535], ["N", 0.9946, 0.3411, 0.5925], ["Be", 0.1274, 0.5233, 0.919], ["O", 0.934, 0.3954, 0.7829], ["Be", 0.2583, 0.6721, 0.7376], ["Be", 0.0845, 0.1143, 0.6479], ["N", 0.9138, 0.5131, 0.6375], ["Be", 0.9659, 0.2202, 0.907], ["O", 0.5206, 0.8167, 0.9526], ["Be", 0.5159, 0.4292, 0.8915], ["Be", 0.9495, 0.7653, 0.8504], ["Be", 0.731, 0.9055, 0.7519], ["Be", 0.6019, 0.0173, 0.7114], ["Be", 0.6168, 0.0693, 0.6328], ["O", 0.4224, 0.4979, 0.8748], ["Be", 0.1892, 0.6903, 0.8786], ["N", 0.3177, 0.2452, 0.6265], ["Be", 0.2475, 0.1846, 0.6597], ["O", 0.1189, 0.3427, 0.8334], ["N", 0.7124, 0.3378, 0.8043], ["N", 0.3157, 0.6671, 0.8725], ["O", 0.8244, 0.0183, 0.56], ["O", 0.0114, 0.5212, 0.9364], ["Be", 0.7677, 0.1236, 0.7483], ["Be", 0.5891, 0.2689, 0.9359], ["O", 0.1631, 0.0287, 0.6585], ["O", 0.5327, 0.6772, 0.8878], ["O", 0.9357, 0.731, 0.902], ["Be", 0.2987, 0.462, 0.5428], ["Be", 0.1668, 0.3519, 0.671], ["Be", 0.1956, 0.5626, 0.801], ["Be", 0.3899, 0.3044, 0.9426], ["O", 0.0445, 0.7787, 0.822], ["N", 0.4309, 0.4518, 0.5394], ["Be", 0.1887, 0.5529, 0.6289], ["O", 0.1256, 0.7348, 0.5802], ["Be", 0.8997, 0.346, 0.5571], ["N", 0.5112, 0.6109, 0.603], ["N", 0.6523, 0.8969, 0.7091], ["N", 0.2322, 0.6906, 0.7883], ["Be", 0.0943, 0.0884, 0.9369], ["Be", 0.9652, 0.4671, 0.6806], ["Be", 0.3293, 0.3695, 0.6292], ["Be", 0.0274, 0.2449, 0.6208], ["Be", 0.9366, 0.7325, 0.7579], ["Be", 0.749, 0.2498, 0.5979], ["Be", 0.4517, 0.4135, 0.751], ["O", 0.9482, 0.9281, 0.6007], ["Be", 0.2805, 0.8203, 0.7931], ["O", 0.4158, 0.5616, 0.6783], ["Be", 0.6759, 0.4301, 0.8375], ["Be", 0.4106, 0.9661, 0.793], ["O", 0.5887, 0.6307, 0.5228], ["O", 0.4997, 0.9841, 0.8289], ["O", 0.9545, 0.3475, 0.6822], ["O", 0.9326, 0.6955, 0.5942], ["Be", 0.713, 0.4076, 0.9151], ["O", 0.6582, 0.301, 0.7038], ["Be", 0.7507, 0.0226, 0.8074], ["O", 0.1641, 0.0485, 0.7425], ["Be", 0.5432, 0.6882, 0.565], ["Be", 0.2367, 0.0228, 0.7013], ["N", 0.8092, 0.4831, 0.9267], ["O", 0.8305, 0.8499, 0.6629], ["Be", 0.5097, 0.7967, 0.9019], ["O", 0.0986, 0.5192, 0.5897], ["O", 0.4944, 0.3265, 0.916], ["O", 0.7055, 0.2927, 0.9295], ["O", 0.098, 0.6396, 0.6526], ["Be", 0.8046, 0.7541, 0.8853], ["O", 0.4462, 0.8825, 0.6444], ["N", 0.2444, 0.1314, 0.5535], ["O", 0.3445, 0.4049, 0.7259], ["Be", 0.4005, 0.4896, 0.822], ["O", 0.4556, 0.1989, 0.7375], ["O", 0.0785, 0.9658, 0.8667], ["O", 0.0179, 0.5313, 0.715], ["O", 0.4535, 0.022, 0.9553], ["Be", 0.3168, 0.5427, 0.8959], ["Be", 0.3906, 0.1055, 0.9297], ["N", 0.0566, 0.7429, 0.7348], ["N", 0.5346, 0.0842, 0.6724], ["Be", 0.1176, 0.872, 0.8387], ["O", 0.2484, 0.2328, 0.7632], ["Be", 0.1099, 0.0804, 0.8589], ["O", 0.9916, 0.1273, 0.6165], ["N", 0.6579, 0.9436, 0.6181], ["O", 0.8154, 0.6536, 0.692], ["Be", 0.3067, 0.4967, 0.6951], ["Be", 0.2537, 0.2431, 0.5823], ["N", 0.9188, 0.853, 0.9812], ["Be", 0.1331, 0.6078, 0.555], ["Be", 0.4996, 0.1071, 0.8413], ["O", 0.3956, 0.347, 0.9881], ["Be", 0.0462, 0.8501, 0.708], ["Be", 0.8466, 0.1761, 0.859], ["N", 0.2266, 0.3578, 0.5577], ["O", 0.6034, 0.1158, 0.5199], ["Be", 0.3112, 0.7923, 0.8871], ["Be", 0.9246, 0.4347, 0.9377], ["N", 0.8337, 0.8151, 0.751], ["O", 0.7231, 0.6622, 0.89], ["O", 0.6121, 0.8486, 0.8744], ["O", 0.0923, 0.5092, 0.7841], ["N", 0.5401, 0.204, 0.8173], ["Be", 0.8184, 0.2512, 0.937], ["Be", 0.152, 0.0489, 0.5592], ["Be", 0.1134, 0.3935, 0.5781], ["Be", 0.3055, 0.659, 0.5701], ["O", 0.2495, 0.5802, 0.5375], ["Be", 0.9272, 0.2641, 0.7583], ["N", 0.642, 0.1114, 0.7427], ["Be", 0.2732, 0.1815, 0.8102], ["Be", 0.8886, 0.8191, 0.9358], ["N", 0.6333, 0.4714, 0.8843], ["O", 0.8417, 0.1474, 0.9104], ["N", 0.5494, 0.8168, 0.5673], ["Be", 0.939, 0.8699, 0.6421], ["O", 0.273, 0.4808, 0.8184], ["Be", 0.1905, 0.2113, 0.9338], ["Be", 0.13, 0.7508, 0.6335], ["O", 0.4103, 0.972, 0.5324], ["Be", 0.2254, 0.8217, 0.5816], ["Be", 0.4371, 0.1442, 0.6949], ["O", 0.6275, 0.48, 0.6546], ["O", 0.2148, 0.5697, 0.7177], ["Be", 0.3332, 0.8507, 0.6627], ["N", 0.4006, 0.8733, 0.8958], ["O", 0.7864, 0.855, 0.9154], ["Be", 0.6865, 0.3703, 0.6642], ["O", 0.8186, 0.018, 0.7642], ["O", 0.4598, 0.4017, 0.7987], ["O", 0.3425, 0.7329, 0.71], ["O", 0.3373, 0.0671, 0.7858], ["O", 0.7175, 0.5485, 0.7548], ["O", 0.1607, 0.1173, 0.816], ["Be", 0.2534, 0.3375, 0.74], ["N", 0.1217, 0.2355, 0.6594], ["Be", 0.627, 0.5759, 0.6228], ["Be", 0.0631, 0.2526, 0.8564], ["Be", 0.8136, 0.5915, 0.6493], ["Be", 0.5962, 0.9062, 0.8317], ["Be", 0.6824, 0.908, 0.9083], ["Be", 0.8646, 0.8964, 0.5624], ["Be", 0.0439, 0.2693, 0.7027], ["Be", 0.039, 0.9192, 0.567], ["O", 0.9411, 0.2486, 0.856], ["N", 0.3962, 0.8493, 0.7791], ["N", 0.0242, 0.1912, 0.7436], ["N", 0.5492, 0.6821, 0.7318], ["Be", 0.9675, 0.4708, 0.5908], ["Be", 0.2425, 0.3657, 0.8342], ["Be", 0.3313, 0.6693, 0.8205], ["Be", 0.4064, 0.6075, 0.6326], ["O", 0.1583, 0.9353, 0.5813], ["O", 0.4051, 0.0603, 0.6055], ["O", 0.1869, 0.8135, 0.8861], ["Be", 0.6071, 0.5647, 0.737], ["Be", 0.4429, 0.9069, 0.9417], ["Be", 0.7267, 0.5963, 0.8006], ["Be", 0.3472, 0.2066, 0.8806], ["N", 0.3273, 0.7785, 0.5532], ["O", 0.7714, 0.8043, 0.5622], ["Be", 0.1546, 0.9221, 0.6354], ["Be", 0.2136, 0.0167, 0.7872], ["N", 0.0936, 0.1717, 0.8963], ["Be", 0.6194, 0.6083, 0.9129], ["Be", 0.4663, 0.5037, 0.5846], ["Be", 0.9989, 0.6241, 0.9088], ["O", 0.6569, 0.0267, 0.9216], ["N", 0.1234, 0.1675, 0.9759], ["O", 0.1979, 0.9024, 0.8038], ["O", 0.4428, 0.6202, 0.8113], ["Be", 0.1376, 0.1675, 0.7652], ["Be", 0.7273, 0.0392, 0.5874], ["O", 0.4826, 0.234, 0.5712], ["O", 0.1458, 0.3704, 0.7193], ["O", 0.7353, 0.6329, 0.6147], ["O", 0.0334, 0.0399, 0.5426], ["Be", 0.0419, 0.0638, 0.7337], ["Be", 0.4489, 0.0063, 0.6447], ["Be", 0.5227, 0.4866, 0.6805], ["Be", 0.4277, 0.973, 0.8705], ["O", 0.9684, 0.8503, 0.5329], ["O", 0.8164, 0.2324, 0.7477], ["Be", 0.0803, 0.6406, 0.7033], ["O", 0.7743, 0.3321, 0.6325], ["Be", 0.6351, 0.7172, 0.8593], ["Be", 0.3592, 0.8446, 0.7321], ["Be", 0.8901, 0.3711, 0.6391], ["O", 0.1498, 0.9811, 0.9434], ["Be", 0.1381, 0.9156, 0.9046], ["Be", 0.0474, 0.4054, 0.8049], ["Be", 0.3478, 0.05, 0.5621], ["N", 0.6713, 0.1486, 0.6004], ["O", 0.1029, 0.6117, 0.8837], ["Be", 0.5673, 0.0706, 0.9521], ["O", 0.7817, 0.5118, 0.8322], ["Be", 0.3397, 0.1546, 0.7469], ["Be", 0.4427, 0.6219, 0.8644], ["Be", 0.8203, 0.408, 0.8059], ["O", 0.4359, 0.412, 0.6146], ["N", 0.6534, 0.7005, 0.8094], ["O", 0.5384, 0.4687, 0.7273], ["N", 0.315, 0.2067, 0.9292], ["Be", 0.7368, 0.0916, 0.8931], ["N", 0.2434, 0.4885, 0.9298], ["O", 0.6179, 0.6158, 0.9637], ["Be", 0.9909, 0.6143, 0.6253], ["N", 0.3266, 0.2696, 0.8395], ["O", 0.8366, 0.7823, 0.8389], ["Be", 0.4408, 0.6607, 0.7084], ["O", 0.2375, 0.8237, 0.6339], ["Be", 0.5937, 0.7922, 0.7207], ["Be", 0.4506, 0.3493, 0.5708], ["O", 0.3145, 0.1269, 0.6963], ["N", 0.7429, 0.1165, 0.8417], ["N", 0.9335, 0.3045, 0.9471], ["Be", 0.4456, 0.2921, 0.8193], ["Be", 0.7574, 0.5422, 0.8826], ["O", 0.42, 0.0957, 0.8798], ["O", 0.5627, 0.1847, 0.9691], ["Be", 0.7548, 0.7889, 0.8025], ["Be", 0.7155, 0.8982, 0.6621], ["O", 0.0556, 0.8444, 0.6571], ["Be", 0.6657, 0.8573, 0.5783], ["O", 0.8992, 0.6188, 0.7696], ["Be", 0.894, 0.9298, 0.7484], ["Be", 0.582, 0.1653, 0.5646], ["Be", 0.0095, 0.7303, 0.5549], ["O", 0.0462, 0.6387, 0.5222], ["Be", 0.5388, 0.6867, 0.7856], ["Be", 0.8196, 0.7738, 0.7015], ["O", 0.3077, 0.9225, 0.7016], ["Be", 0.6676, 0.2214, 0.8224], ["Be", 0.8109, 0.7062, 0.591], ["Be", 0.4129, 0.1825, 0.6064], ["O", 0.2381, 0.4421, 0.6518], ["Be", 0.9371, 0.0521, 0.583], ["O", 0.6902, 0.9131, 0.8014], ["Be", 0.4318, 0.8552, 0.5508], ["Be", 0.8097, 0.6064, 0.7365], ["Be", 0.9739, 0.5248, 0.7638], ["O", 0.9096, 0.4658, 0.5439], ["Be", 0.5462, 0.1682, 0.7689], ["O", 0.992, 0.9558, 0.7234], ["Be", 0.1272, 0.488, 0.7336], ["Be", 0.6112, 0.1893, 0.704], ["Be", 0.1101, 0.7453, 0.7821], ["O", 0.2938, 0.6137, 0.6148], ["Be", 0.5383, 0.8717, 0.6137]]}, "structure_after_r2scan": {"lattice_angstrom": [[12.697, 0.0, 0.0], [0.0, 12.697, 0.0], [0.0, 0.0, 31.799]], "sites_fractional": [["Ga", 0.9958, 0.967, 0.4932], ["In", 0.2246, 0.2484, 0.5054], ["Ga", 0.9686, 0.5309, 0.4992], ["In", 0.2697, 0.7362, 0.4952], ["Ga", 0.4987, 0.0361, 0.4939], ["In", 0.7361, 0.2083, 0.5008], ["Ga", 0.5123, 0.5188, 0.4985], ["In", 0.6995, 0.7394, 0.5008], ["Sb", 0.0928, 0.3783, 0.4543], ["Sb", 0.3749, 0.1551, 0.4479], ["Sb", 0.1309, 0.8633, 0.4471], ["Sb", 0.3923, 0.6179, 0.4419], ["Sb", 0.6244, 0.3706, 0.4547], ["Sb", 0.8844, 0.1102, 0.4495], ["Sb", 0.6007, 0.8862, 0.4493], ["Sb", 0.8572, 0.6429, 0.4476], ["Ga", 0.9979, 0.249, 0.3997], ["In", 0.2568, 0.0077, 0.4003], ["Ga", 0.998, 0.7503, 0.399], ["In", 0.2402, 0.4896, 0.401], ["Ga", 0.5065, 0.2599, 0.3991], ["In", 0.7461, 0.9951, 0.3986], ["Ga", 0.5005, 0.7528, 0.3969], ["In", 0.7453, 0.4944, 0.3997], ["Sb", 0.1164, 0.125, 0.3494], ["Sb", 0.3836, 0.375, 0.3494], ["Sb", 0.1164, 0.625, 0.3494], ["Sb", 0.3836, 0.875, 0.3494], ["Sb", 0.6164, 0.125, 0.3494], ["Sb", 0.8836, 0.375, 0.3494], ["Sb", 0.6164, 0.625, 0.3494], ["Sb", 0.8836, 0.875, 0.3494], ["Ga", 0.0, 0.0, 0.2995], ["In", 0.25, 0.25, 0.2995], ["Ga", 0.0, 0.5, 0.2995], ["In", 0.25, 0.75, 0.2995], ["Ga", 0.5, 0.0, 0.2995], ["In", 0.75, 0.25, 0.2995], ["Ga", 0.5, 0.5, 0.2995], ["In", 0.75, 0.75, 0.2995], ["Sb", 0.1164, 0.375, 0.2496], ["Sb", 0.3836, 0.125, 0.2496], ["Sb", 0.1164, 0.875, 0.2496], ["Sb", 0.3836, 0.625, 0.2496], ["Sb", 0.6164, 0.375, 0.2496], ["Sb", 0.8836, 0.125, 0.2496], ["Sb", 0.6164, 0.875, 0.2496], ["Sb", 0.8836, 0.625, 0.2496], ["Ga", 0.0, 0.25, 0.1997], ["In", 0.25, 0.0, 0.1997], ["Ga", 0.0, 0.75, 0.1997], ["In", 0.25, 0.5, 0.1997], ["Ga", 0.5, 0.25, 0.1997], ["In", 0.75, 0.0, 0.1997], ["Ga", 0.5, 0.75, 0.1997], ["In", 0.75, 0.5, 0.1997], ["Sb", 0.1164, 0.125, 0.1497], ["Sb", 0.3836, 0.375, 0.1497], ["Sb", 0.1164, 0.625, 0.1497], ["Sb", 0.3836, 0.875, 0.1497], ["Sb", 0.6164, 0.125, 0.1497], ["Sb", 0.8836, 0.375, 0.1497], ["Sb", 0.6164, 0.625, 0.1497], ["Sb", 0.8836, 0.875, 0.1497], ["Ga", 0.9985, 0.003, 0.1016], ["In", 0.2478, 0.2517, 0.0992], ["Ga", 0.0058, 0.4945, 0.1002], ["In", 0.267, 0.7355, 0.0994], ["Ga", 0.5054, 0.9924, 0.1], ["In", 0.7518, 0.2486, 0.0983], ["Ga", 0.5051, 0.4988, 0.0977], ["In", 0.7536, 0.7461, 0.1001], ["Sb", 0.1198, 0.3808, 0.0476], ["Sb", 0.3803, 0.1134, 0.0539], ["Sb", 0.1341, 0.8819, 0.0589], ["Sb", 0.3947, 0.6173, 0.0423], ["Sb", 0.6336, 0.3871, 0.0476], ["Sb", 0.8929, 0.1298, 0.0483], ["Sb", 0.627, 0.8698, 0.0469], ["Sb", 0.8851, 0.6147, 0.0501], ["Ga", 0.0122, 0.2543, 0.9948], ["In", 0.2059, 0.0426, 0.0056], ["Ga", 0.9873, 0.7786, 0.0216], ["In", 0.277, 0.4678, 0.993], ["Ga", 0.4913, 0.2574, 0.0155], ["In", 0.8072, 0.9552, 0.0064], ["Ga", 0.5453, 0.7187, 0.995], ["In", 0.7488, 0.5283, 0.9873], ["Be", 0.7144, 0.302, 0.753], ["O", 0.8032, 0.2729, 0.5547], ["N", 0.9931, 0.3418, 0.5937], ["Be", 0.125, 0.5198, 0.9202], ["O", 0.9312, 0.3933, 0.7843], ["Be", 0.2561, 0.6675, 0.7398], ["Be", 0.083, 0.1142, 0.6491], ["N", 0.9131, 0.5127, 0.6386], ["Be", 0.9623, 0.2161, 0.9089], ["O", 0.5248, 0.8172, 0.9533], ["Be", 0.5137, 0.4274, 0.8931], ["Be", 0.9459, 0.7626, 0.8523], ["Be", 0.7287, 0.9048, 0.7532], ["Be", 0.6002, 0.0183, 0.7128], ["Be", 0.6152, 0.0712, 0.634], ["O", 0.4207, 0.4954, 0.8763], ["Be", 0.1869, 0.6878, 0.88], ["N", 0.3192, 0.2458, 0.628], ["Be", 0.248, 0.1853, 0.6608], ["O", 0.1158, 0.3413, 0.8353], ["N", 0.7093, 0.3356, 0.806], ["N", 0.3136, 0.6641, 0.8742], ["O", 0.8223, 0.0193, 0.5606], ["O", 0.0099, 0.5181, 0.9384], ["Be", 0.7659, 0.1224, 0.7496], ["Be", 0.5874, 0.2672, 0.9371], ["O", 0.1592, 0.0265, 0.6601], ["O", 0.5296, 0.6748, 0.8892], ["O", 0.9328, 0.7273, 0.9039], ["Be", 0.2973, 0.4646, 0.5437], ["Be", 0.1662, 0.351, 0.6722], ["Be", 0.1932, 0.5596, 0.8023], ["Be", 0.3882, 0.3025, 0.944], ["O", 0.041, 0.7768, 0.8241], ["N", 0.4299, 0.4549, 0.5398], ["Be", 0.1877, 0.5523, 0.6304], ["O", 0.1242, 0.7342, 0.5817], ["Be", 0.8986, 0.3465, 0.558], ["N", 0.5102, 0.6122, 0.6045], ["N", 0.6497, 0.8976, 0.7105], ["N", 0.228, 0.6877, 0.7904], ["Be", 0.0947, 0.0864, 0.938], ["Be", 0.9632, 0.4661, 0.6819], ["Be", 0.3273, 0.3708, 0.6296], ["Be", 0.0268, 0.2448, 0.6216], ["Be", 0.9337, 0.7318, 0.7593], ["Be", 0.7479, 0.2509, 0.599], ["Be", 0.4501, 0.41, 0.7524], ["O", 0.9449, 0.929, 0.6019], ["Be", 0.2771, 0.8169, 0.7942], ["O", 0.4144, 0.5584, 0.6797], ["Be", 0.6739, 0.4277, 0.8392], ["Be", 0.4083, 0.9632, 0.7942], ["O", 0.5882, 0.6333, 0.5241], ["O", 0.4966, 0.9806, 0.8305], ["O", 0.9542, 0.3467, 0.6832], ["O", 0.9311, 0.6953, 0.5953], ["Be", 0.7112, 0.4058, 0.9165], ["O", 0.6565, 0.3008, 0.7048], ["Be", 0.7475, 0.0206, 0.8088], ["O", 0.1618, 0.0464, 0.7438], ["Be", 0.5419, 0.6897, 0.5663], ["Be", 0.2343, 0.0207, 0.7025], ["N", 0.8078, 0.4815, 0.928], ["O", 0.8279, 0.849, 0.6643], ["Be", 0.5088, 0.7945, 0.903], ["O", 0.0963, 0.5201, 0.5908], ["O", 0.4926, 0.3251, 0.9177], ["O", 0.7038, 0.2909, 0.9304], ["O", 0.0964, 0.6389, 0.6543], ["Be", 0.8004, 0.7521, 0.8872], ["O", 0.4437, 0.8874, 0.6449], ["N", 0.2431, 0.1317, 0.5552], ["O", 0.3435, 0.4005, 0.727], ["Be", 0.3984, 0.4864, 0.8235], ["O", 0.452, 0.197, 0.7396], ["O", 0.0783, 0.964, 0.8687], ["O", 0.0157, 0.5302, 0.7164], ["O", 0.4522, 0.0195, 0.957], ["Be", 0.3139, 0.539, 0.8966], ["Be", 0.3873, 0.1013, 0.9311], ["N", 0.0537, 0.742, 0.7363], ["N", 0.5336, 0.0878, 0.6738], ["Be", 0.1135, 0.8708, 0.8398], ["O", 0.2457, 0.23, 0.7647], ["Be", 0.1075, 0.0791, 0.8602], ["O", 0.9894, 0.1277, 0.6179], ["N", 0.6564, 0.9456, 0.6193], ["O", 0.8137, 0.6522, 0.6936], ["Be", 0.3059, 0.4938, 0.6969], ["Be", 0.2534, 0.2432, 0.5842], ["N", 0.9212, 0.8554, 0.982], ["Be", 0.1311, 0.6087, 0.5562], ["Be", 0.4945, 0.1033, 0.8427], ["O", 0.3939, 0.3458, 0.9895], ["Be", 0.044, 0.8492, 0.7091], ["Be", 0.8439, 0.1745, 0.8605], ["N", 0.2267, 0.3591, 0.5597], ["O", 0.6036, 0.1156, 0.5212], ["Be", 0.3096, 0.7886, 0.8894], ["Be", 0.9226, 0.4318, 0.9391], ["N", 0.8306, 0.8137, 0.7527], ["O", 0.7201, 0.6599, 0.8914], ["O", 0.6102, 0.8463, 0.8756], ["O", 0.0897, 0.5065, 0.7856], ["N", 0.5368, 0.2003, 0.8193], ["Be", 0.8157, 0.2481, 0.9386], ["Be", 0.1502, 0.0487, 0.56], ["Be", 0.1122, 0.3952, 0.5791], ["Be", 0.303, 0.6599, 0.5719], ["O", 0.2473, 0.5823, 0.5387], ["Be", 0.925, 0.2626, 0.759], ["N", 0.6403, 0.1124, 0.7443], ["Be", 0.2686, 0.1805, 0.812], ["Be", 0.8866, 0.8154, 0.9377], ["N", 0.631, 0.4708, 0.8863], ["O", 0.8399, 0.1441, 0.9124], ["N", 0.5482, 0.8188, 0.5684], ["Be", 0.936, 0.8691, 0.643], ["O", 0.2706, 0.4787, 0.8206], ["Be", 0.189, 0.2097, 0.9354], ["Be", 0.1281, 0.7497, 0.6347], ["O", 0.4088, 0.9724, 0.533], ["Be", 0.2227, 0.8223, 0.5827], ["Be", 0.4345, 0.1457, 0.6964], ["O", 0.6263, 0.4804, 0.6565], ["O", 0.215, 0.5646, 0.7202], ["Be", 0.3311, 0.8568, 0.6624], ["N", 0.399, 0.8698, 0.898], ["O", 0.7822, 0.85, 0.9186], ["Be", 0.6858, 0.3703, 0.6655], ["O", 0.8156, 0.0163, 0.7655], ["O", 0.4572, 0.3981, 0.8003], ["O", 0.3397, 0.7276, 0.713], ["O", 0.3349, 0.0631, 0.7869], ["O", 0.7164, 0.5462, 0.7561], ["O", 0.1588, 0.1136, 0.8174], ["Be", 0.2514, 0.3344, 0.7412], ["N", 0.1221, 0.2345, 0.6602], ["Be", 0.6255, 0.5764, 0.6243], ["Be", 0.0597, 0.2526, 0.8589], ["Be", 0.8123, 0.5907, 0.6507], ["Be", 0.5929, 0.9023, 0.8325], ["Be", 0.6783, 0.9037, 0.9107], ["Be", 0.862, 0.8971, 0.5633], ["Be", 0.0431, 0.2683, 0.7037], ["Be", 0.0356, 0.9208, 0.568], ["O", 0.938, 0.2471, 0.8582], ["N", 0.393, 0.846, 0.7809], ["N", 0.0225, 0.1896, 0.7447], ["N", 0.548, 0.6801, 0.7327], ["Be", 0.9659, 0.4713, 0.5916], ["Be", 0.2395, 0.3639, 0.8361], ["Be", 0.3289, 0.667, 0.8218], ["Be", 0.405, 0.604, 0.634], ["O", 0.1544, 0.9352, 0.5825], ["O", 0.4085, 0.0634, 0.6054], ["O", 0.1854, 0.8096, 0.8891], ["Be", 0.6063, 0.5633, 0.738], ["Be", 0.443, 0.9047, 0.9433], ["Be", 0.7241, 0.5941, 0.802], ["Be", 0.3434, 0.2031, 0.8823], ["N", 0.3257, 0.7796, 0.5549], ["O", 0.77, 0.8046, 0.5637], ["Be", 0.1497, 0.9213, 0.6365], ["Be", 0.2112, 0.0136, 0.7883], ["N", 0.0909, 0.1696, 0.8979], ["Be", 0.6163, 0.6053, 0.914], ["Be", 0.4656, 0.5058, 0.5851], ["Be", 0.997, 0.621, 0.9107], ["O", 0.6562, 0.0234, 0.924], ["N", 0.1217, 0.1653, 0.9774], ["O", 0.194, 0.8991, 0.8049], ["O", 0.4398, 0.6167, 0.8126], ["Be", 0.1357, 0.1649, 0.7661], ["Be", 0.7254, 0.0408, 0.5878], ["O", 0.482, 0.2374, 0.5714], ["O", 0.144, 0.368, 0.7205], ["O", 0.7341, 0.6334, 0.6163], ["O", 0.0312, 0.0407, 0.5438], ["Be", 0.0397, 0.062, 0.7346], ["Be", 0.4497, 0.0108, 0.6453], ["Be", 0.5213, 0.4854, 0.6825], ["Be", 0.4239, 0.969, 0.8717], ["O", 0.9667, 0.8509, 0.5344], ["O", 0.8144, 0.2309, 0.7487], ["Be", 0.0736, 0.6409, 0.7044], ["O", 0.7738, 0.3326, 0.6338], ["Be", 0.6323, 0.714, 0.8605], ["Be", 0.3559, 0.8398, 0.7336], ["Be", 0.8904, 0.3709, 0.6398], ["O", 0.1555, 0.9818, 0.9444], ["Be", 0.1394, 0.9138, 0.9063], ["Be", 0.0445, 0.4029, 0.8062], ["Be", 0.3484, 0.0517, 0.5626], ["N", 0.6696, 0.15, 0.6013], ["O", 0.1006, 0.6089, 0.8854], ["Be", 0.5655, 0.0685, 0.9536], ["O", 0.7787, 0.5099, 0.8338], ["Be", 0.3371, 0.1513, 0.7486], ["Be", 0.44, 0.6193, 0.8656], ["Be", 0.8172, 0.4057, 0.807], ["O", 0.4326, 0.4143, 0.6146], ["N", 0.6506, 0.6984, 0.8107], ["O", 0.5365, 0.4674, 0.7293], ["N", 0.3137, 0.2042, 0.9312], ["Be", 0.7354, 0.088, 0.8949], ["N", 0.2409, 0.4836, 0.9305], ["O", 0.6155, 0.6136, 0.965], ["Be", 0.99, 0.6137, 0.6262], ["N", 0.3234, 0.267, 0.8414], ["O", 0.8332, 0.7823, 0.8411], ["Be", 0.4382, 0.6576, 0.71], ["O", 0.235, 0.8245, 0.635], ["Be", 0.5919, 0.7914, 0.722], ["Be", 0.449, 0.3522, 0.5709], ["O", 0.312, 0.1249, 0.6974], ["N", 0.7409, 0.1135, 0.8436], ["N", 0.9307, 0.3018, 0.9485], ["Be", 0.4425, 0.2885, 0.8208], ["Be", 0.755, 0.5406, 0.8838], ["O", 0.4147, 0.0911, 0.8812], ["O", 0.5619, 0.1829, 0.9703], ["Be", 0.7524, 0.7876, 0.8041], ["Be", 0.7132, 0.8985, 0.6634], ["O", 0.0521, 0.8429, 0.6582], ["Be", 0.6643, 0.8582, 0.5797], ["O", 0.8974, 0.6178, 0.7715], ["Be", 0.8911, 0.9285, 0.7498], ["Be", 0.5806, 0.1676, 0.5652], ["Be", 0.0078, 0.7309, 0.556], ["O", 0.0443, 0.6394, 0.5234], ["Be", 0.5356, 0.684, 0.7867], ["Be", 0.8173, 0.7728, 0.7028], ["O", 0.3054, 0.9197, 0.7032], ["Be", 0.6643, 0.2195, 0.8238], ["Be", 0.8095, 0.7062, 0.5921], ["Be", 0.4143, 0.1854, 0.607], ["O", 0.2358, 0.4415, 0.653], ["Be", 0.935, 0.0538, 0.584], ["O", 0.6872, 0.911, 0.8026], ["Be", 0.4303, 0.8558, 0.5516], ["Be", 0.8081, 0.6053, 0.7381], ["Be", 0.972, 0.524, 0.7652], ["O", 0.9084, 0.4662, 0.5449], ["Be", 0.5434, 0.1664, 0.7705], ["O", 0.9892, 0.9539, 0.7249], ["Be", 0.1253, 0.4857, 0.7347], ["Be", 0.6091, 0.1895, 0.7051], ["Be", 0.1069, 0.7436, 0.7838], ["O", 0.2924, 0.613, 0.6163], ["Be", 0.5359, 0.8751, 0.6145]]}, "definitions": "The barrier for holes is the channel's valence edge less the insulator's, and that for electrons is the insulator's conduction edge less the channel's. By our own rule, the glass's valence edge passes over one filled level for every 20 anions, which in oxides usually puts it 0.2 to 0.7 eV under the highest, and with nitrogen can put it further. Its conduction edge passes over up to as many empty levels that are spread over fewer than ten atoms.", "notes_on_the_results": {"caveats": ["The channel has next to no gap in this calculation, and any that the real one has would lower the barrier for electrons."]}, "run_times": ["r²SCAN and HSE06 on the channel's crystal in our DFT code (8 atoms): 296 s on 16 vCPUs (Intel Xeon).", "melt, quench and vibrations of the glass with PET-MAD, 6 runs (161 atoms): 1,662 to 3,516 s each on 4 vCPUs (AMD EPYC, Intel Xeon).", "r²SCAN relaxation of the glass in our DFT code, 6 runs (161 atoms): 75 to 212 s each on 16 vCPUs (AMD EPYC).", "levels of the glass in our DFT code, once with HSE06 and twice with dielectric-dependent PBE0, 6 runs (161 atoms): 147 to 275 s each on 16 vCPUs (AMD EPYC).", "melt and quench of the insulator on the channel with PET-MAD, 10 runs (340 atoms): 955 to 3,352 s each on 16 vCPUs (AMD EPYC, Intel Xeon).", "r²SCAN relaxation of the stack in our DFT code, 10 runs (340 atoms): 241 to 837 s each on 16 vCPUs (AMD EPYC, Intel Xeon)."]}